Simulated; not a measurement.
{"formula": "Na2Li2IrO4", "space_group": "C2/m", "property": "effective masses", "method": {"name": "r²SCAN without spin–orbit coupling or phonons, as the bare bands' conductivity masses, averaged over each edge's carriers at 300 K", "program": "The DFT code and BoltzTraP2 26.3.1", "known_error": "We have no test on magnets or on bands as narrow as its holes', whose masses depend strongly on the functional, and whose real carriers often hop as small polarons."}, "notes": ["A carrier's mass is the harmonic mean over directions.", "The distance to the next band is the least at one k-point, among the states within 0.1 eV of the edge.", "The masses are averaged over magnetic domains.", "A density-of-states mass is that of one band with both spins which would hold as many carriers.", "Spin–orbit coupling on its heavy atoms can change the masses markedly.", "The moments are held in their order, which a real crystal may have lost at 300 K. Another order, even of nearly the same energy, can halve or double a heavy mass.", "Coordinates of k are in the reciprocal axes of the conventional cell.", "The remaining notes are on the crystal's structure and ground state.", "The ground state's two gaps alone don't show whether spin–orbit coupling has inverted the bands.", "The magnetic orders were compared without spin–orbit coupling, which is strong on Ir, and can change which is lowest.", "r²SCAN can choose the wrong magnetic order, or give one to a crystal that really has none."], "caution": "Some of these results are doubtful; see the notes after them.", "structure": {"cell": {"a": 10.469, "b": 3.194, "c": 7.629, "beta": 128.19}, "sites": [["Na", "4i", 0.1688, 0, 0.7859], ["Li", "4i", 0.3406, 0, 0.6259], ["Ir", "2a", 0, 0, 0], ["O", "4i", 0.221, 0, 0.307], ["O", "4i", 0.4384, 0, 0.1035]], "relaxed_in": "r²SCAN", "starting_structure": "a calculated one from the Alexandria database"}, "values": {"electron_mass_mₑ": 2.1, "electron_masses_by_direction_mₑ": {"along b": 1.0, "at 16° from the normal to the ab plane": 2.7, "at 16° from a": 9.8}, "electron_density_of_states_mass_mₑ": 2.6, "effective_density_of_conduction_states_at_300_K_per_cm3": 1e+20, "conduction_bottom_at": "near k = (0.94, 0.27, −0.21)", "distance_to_the_next_conduction_band_of_its_spin_eV": 2.19, "distance_to_the_conduction_bottom_of_the_other_spin_eV": 1.9, "hole_mass_mₑ": 4.5, "hole_masses_by_direction_mₑ": {"at 6° from the normal to the ab plane": 2.7, "along b": 3.7, "at 6° from a": 37}, "hole_density_of_states_mass_mₑ": 5.6, "effective_density_of_valence_states_at_300_K_per_cm3": 3.3e+20, "valence_top_at": "zone-boundary point k = (0, 0, 0.5)", "distance_to_the_next_valence_band_of_its_spin_eV": 0.55, "distance_to_the_valence_top_of_the_other_spin_eV": 0.22}, "ground_state": {"method": "r²SCAN", "program": "dft", "energy_above_hull_meV_per_atom": 30, "magnetic_order": "ferromagnetic", "kind_of_order_is_decided_in_this_method": false}, "notes_on_the_results": {"notes": ["The gap of these bands, 0.17 eV, is well under HSE06's, 1.49, but HSE06 can overstate the gaps of such compounds, so either may be the nearer.", "The real crystal may be a metal, without these band edges.", "The remaining notes are on the crystal's structure and ground state.", "The magnetic order is undecided, since an order that lay near or below parallel spins in rougher runs has no final run on this structure.", "A distortion to a lower symmetry strains the crystal by up to 0.5% and shifts atoms by up to 0.02 Å, which is averaged out in the structure that is given.", "Without a U, the gap in r²SCAN of a compound with moments on an open d shell can be several times too narrow."]}, "run_times": {"this_property": ["r²SCAN single point with band energies, 6 runs (9 atoms, 432 k-points, spin-polarised): from 10 s (bands at 1 k-point) to 27 s (bands at 320 k-points) on 16 vCPUs, summing to 1.9 min.", "BoltzTraP2, band interpolation and Boltzmann transport (9 atoms, 3 bands, 816 irreducible k-points): 30 s on 4 vCPUs (AMD EPYC).", "Together these used 32 vCPU-minutes."]}}